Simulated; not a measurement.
{"formula": "C13H10F2N2O3", "space_group": "P-1", "property": "spin–orbit splittings at the band edges", "method": {"name": "r²SCAN with spin–orbit coupling", "program": "dft", "known_error": "In our tests on 11 semiconductors with no atom heavier than tellurium, r²SCAN's split-off energies were typically 5% under the measured ones (in Carrier and Wei, arXiv:cond-mat/0403409), while its gaps are usually too narrow, and its spin splittings have had only one test against measurement (Sakano et al., arXiv:1205.3005)."}, "notes": ["The bands, and so the gap, were made self-consistent with spin–orbit coupling, with no atom moved.", "The crystal has an inversion, which with time reversal keeps every level twofold, so no band's spins are split.", "Coordinates of k are in the reciprocal axes of the conventional cell.", "The remaining notes are on the crystal's structure and ground state.", "In a crystal of molecules, the gap in r²SCAN+rVV10 was typically 35 to 45% narrower than by G₀W₀ in our tests."], "structure": {"cell": {"a": 6.939, "b": 7.557, "c": 12.494, "alpha": 73.51, "beta": 83.92, "gamma": 68.05}, "sites": [["C", "2i", 0.0398, 0.2408, 0.118], ["C", "2i", 0.0854, 0.0503, 0.2078], ["C", "2i", 0.1132, 0.88, 0.1759], ["C", "2i", 0.1094, 0.0348, 0.3198], ["C", "2i", 0.1673, 0.7009, 0.2564], ["C", "2i", 0.1639, 0.8493, 0.3948], ["C", "2i", 0.2879, 0.3533, 0.6083], ["C", "2i", 0.3486, 0.1498, 0.6855], ["C", "2i", 0.3608, 0.986, 0.6502], ["C", "2i", 0.3947, 0.1091, 0.7981], ["C", "2i", 0.416, 0.7959, 0.7194], ["C", "2i", 0.4487, 0.9222, 0.871], ["C", "2i", 0.46, 0.7655, 0.8305], ["H", "2i", 0.0593, 0.4607, 0.912], ["H", "2i", 0.0827, 0.5824, 0.7727], ["H", "2i", 0.0928, 0.888, 0.0897], ["H", "2i", 0.0906, 0.162, 0.3494], ["H", "2i", 0.1905, 0.5641, 0.2358], ["H", "2i", 0.1874, 0.8267, 0.4826], ["H", "2i", 0.2756, 0.4981, 0.4485], ["H", "2i", 0.4169, 0.6777, 0.6862], ["H", "2i", 0.4982, 0.3822, 0.1136], ["H", "2i", 0.4845, 0.9002, 0.957], ["O", "2i", 0.0755, 0.2346, 0.0194], ["O", "2i", 0.1944, 0.5031, 0.6401], ["O", "2i", 0.3435, 0.3541, 0.5054], ["N", "2i", 0.0327, 0.5912, 0.8511], ["N", "2i", 0.1938, 0.6863, 0.3634], ["F", "2i", 0.3065, 0.0141, 0.5455], ["F", "2i", 0.3938, 0.2574, 0.8373]], "relaxed_in": "r²SCAN+rVV10", "starting_structure": "a measured one from the Crystallography Open Database"}, "values": {"r²SCAN_gap_without_the_coupling_eV": 3.46, "r²SCAN_gap_with_the_coupling_eV": 3.46, "valence_top_at": "zone-boundary point k = (0.5, 0, 0)", "conduction_bottom_at": "zone-boundary point k = (0.5, 0.5, 0)", "valence_spin_splitting_meV": 0, "valence_spin_splitting_coefficient_α_eV_Å": 0, "conduction_spin_splitting_meV": 0, "conduction_spin_splitting_coefficient_α_eV_Å": 0}, "ground_state": {"method": "r²SCAN+rVV10", "program": "dft", "energy_above_hull_meV_per_atom": 263, "magnetic_order": "none"}, "notes_on_the_results": {"notes": ["Without the coupling, neither edge is a threefold level that lies clear of the other bands, so no split-off energy is given.", "The remaining notes are on the crystal's structure and ground state.", "Its volume ends 6% smaller than in the measured structure from which it began. The calculation leaves out thermal and zero-point expansion."]}, "run_times": {"this_property": ["r²SCAN single point, 2 runs (60 atoms): 9 s (18 k-points) and 21 s (80 k-points) on 16 vCPUs (AMD EPYC).", "r²SCAN single point with band energies, 3 runs (60 atoms, 18 k-points): from 7 s (bands at 15 k-points) to 32 s (bands at 95 k-points) on 16 vCPUs, summing to 56 s.", "r²SCAN+SOC single point with band energies (60 atoms, 18 k-points, with a search for the band edges over many further k-points): 26 s on 16 vCPUs (AMD EPYC).", "Together these used 30 vCPU-minutes."]}}